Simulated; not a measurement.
{"film": "amorphous In–Zn oxide (In:Zn = 2:1)", "defect": "none", "method": "Plane-wave PAW DFT in VASP 6.6.1, with the potentials In_d, Ga_d_GW, Zn, O and H, at 450 eV, in a periodic amorphous cell of about 72 metal atoms, made self-consistent at the one k-point (¼, ¼, ¼). Each run begins with a rough one in PBEsol, which in a charged cell gives a BRMIX warning, as it starts from neutral atoms. Every run is a single point at a structure that r²SCAN relaxed in our DFT code, in a cell that a learned potential had quenched. The O K edge is the absorption of X-rays by one O's 1s electron, in the dipole approximation, as the mean of three polarisations. The cell is made self-consistent, without spin, with a whole 1s electron or half of one taken from that O and from the cell, in the meta-GGA r²SCAN or LAK. With that density held, the empty levels are found at four special k-points. A line's energy is its level, plus the cost in total energy of the whole hole in the same functional, plus one constant for each method, which puts crystalline ZnO's highest peak at 537.6 eV, the median of seven published spectra, which span 1.1 eV. Lines are Gaussians, 1 eV wide at half height, and there are no vibrations or excitations of a second electron. Everything is for 528 to 548 eV. The edge is where the cross-section first reaches 0.25 Mb, the mean energy is weighted by it, and a peak is a maximum that stands out by 3% of the highest. An initial-state shift is the depth of r²SCAN's 1s level with no hole, less the mean in the perfect cell. The O were drawn at random. In, Ga and Zn count as bonded to O within 2.65, 2.35 and 2.5 Å, and to H within 2.45, 2.2 and 2.25, and H to O within 1.3.", "film's_making": "The film is modelled by 8 cubic, periodic and stoichiometric cells of 168 atoms, with no surface and no hydrogen of their own. A learned potential cooled each from a melt, at 30 K/ps from 1,900 to 700 K, at no pressure. Most compositions were cooled more slowly, but those like this one then tend to crystallise. r²SCAN relaxed the cells to zero pressure, though a cube keeps a shear stress of about 1 GPa, and aged them: it put a vacancy (neutral, and +2) or a proton at each O, or a hydride beside each metal atom, relaxed, undid that and relaxed again, and kept any form that was over 0.04 eV lower with no O–O or metal–metal bond. A wider search can still find lower ones. A sputtered or ALD film isn't made so, and its structure may differ.", "known_errors": "At three sites in r²SCAN with a whole hole, a 3×3×3 mesh in place of the four k-points changed the cross-section by 1% on average, and moved the edge and peaks by at most 0.1 eV, though a faint peak can come or go. No larger cell was tried, and no second code has repeated a spectrum.", "lab_check": "Six measured peaks of crystalline β-Ga₂O₃, In₂O₃ and Mg(OH)₂ were compared with our nearest ones. On the scale that we had fixed beforehand, from the highest peaks of ZnO and MgO, r²SCAN's with a whole hole were 1.0 eV off on average, or 30% of the peaks' spacing, which misses our bar of 15%. That matched different peaks of MgO, so after seeing the spectra we set the scale here on ZnO alone. On it the miss is 0.5 eV (15%) with a whole hole in either functional, which is no fresh test. Half a hole does as well on the oxides, but gives no separate first peak in the hydroxide. The heights weren't checked, and we found no measured spectrum of a film like these or of a defect.", "series": "O K edges: perfect cells of amorphous In–Zn oxide (In:Zn = 2:1)", "cell": {"name": "cell 4", "atoms": "In48 Zn24 O96", "side_Å": 13.02, "film's_density_g/cm³": 6.48}, "atoms": [{"O": "atom 79", "neighbours_(and_how_many_O_each_metal_has)": "Zn at 1.98 Å (4 O), In at 2.11 Å (5 O), In at 2.16 Å (5 O), In at 2.22 Å (5 O)", "initial-state_shift_in_r²SCAN_eV": 0.52, "cross-section_in_Mb_at_every_0.5_eV_from_528_eV": {"r²SCAN, whole hole": "0.00 0.00 0.00 0.00 0.00 0.01 0.03 0.09 0.24 0.57 1.07 1.36 1.14 0.73 0.51 0.46 0.49 0.58 0.65 0.68 0.74 0.78 0.74 0.70 0.68 0.67 0.66 0.61 0.53 0.45 0.38 0.32 0.27 0.25 0.26 0.26 0.26 0.24 0.22 0.23 0.25"}, "peaks_in_eV_(and_Mb)": {"r²SCAN, whole hole": "533.5 (1.36), 538.4 (0.78)", "r²SCAN, half a hole": "533.5 (1.40), 538.3 (0.91)", "LAK, whole hole": "533.4 (1.34), 538.4 (0.75)"}, "edge_eV": {"r²SCAN, whole hole": 532.02, "r²SCAN, half a hole": 531.89, "LAK, whole hole": 531.95}, "mean_energy_eV": {"r²SCAN, whole hole": 538.23, "r²SCAN, half a hole": 538.42, "LAK, whole hole": 538.2}}, {"O": "atom 138", "neighbours_(and_how_many_O_each_metal_has)": "Zn at 2.03 Å (4 O), In at 2.17 Å (5 O), In at 2.18 Å (5 O), In at 2.31 Å (5 O)", "initial-state_shift_in_r²SCAN_eV": 0.6, "cross-section_in_Mb_at_every_0.5_eV_from_528_eV": {"r²SCAN, whole hole": "0.00 0.00 0.00 0.00 0.00 0.02 0.07 0.17 0.36 0.63 0.89 1.10 1.18 1.10 0.92 0.76 0.74 0.77 0.76 0.71 0.69 0.64 0.54 0.39 0.32 0.32 0.32 0.30 0.31 0.32 0.31 0.30 0.31 0.31 0.33 0.34 0.33 0.33 0.33 0.36 0.41"}, "peaks_in_eV_(and_Mb)": {"r²SCAN, whole hole": "533.9 (1.18), 536.6 (0.78)", "r²SCAN, half a hole": "534.1 (1.23), 536.4 (1.02)", "LAK, whole hole": "533.9 (1.21), 536.7 (0.74)"}, "edge_eV": {"r²SCAN, whole hole": 531.76, "r²SCAN, half a hole": 531.55, "LAK, whole hole": 531.73}, "mean_energy_eV": {"r²SCAN, whole hole": 537.98, "r²SCAN, half a hole": 538.09, "LAK, whole hole": 537.94}}, {"O": "atom 84", "neighbours_(and_how_many_O_each_metal_has)": "Zn at 2.02 Å (4 O), In at 2.17 Å (5 O), In at 2.20 Å (5 O), In at 2.43 Å (6 O)", "initial-state_shift_in_r²SCAN_eV": -0.21, "cross-section_in_Mb_at_every_0.5_eV_from_528_eV": {"r²SCAN, whole hole": "0.00 0.00 0.00 0.00 0.02 0.07 0.16 0.35 0.64 0.98 1.11 0.90 0.62 0.47 0.48 0.55 0.65 0.76 0.82 0.85 0.79 0.69 0.61 0.56 0.56 0.55 0.48 0.41 0.35 0.30 0.31 0.32 0.31 0.30 0.32 0.34 0.31 0.28 0.29 0.29 0.32"}, "peaks_in_eV_(and_Mb)": {"r²SCAN, whole hole": "532.9 (1.12), 537.5 (0.85), 545.4 (0.34)", "r²SCAN, half a hole": "532.9 (1.14), 537.3 (1.06), 540.1 (0.76), 545.0 (0.39)", "LAK, whole hole": "532.9 (1.08), 537.5 (0.82)"}, "edge_eV": {"r²SCAN, whole hole": 531.28, "r²SCAN, half a hole": 531.04, "LAK, whole hole": 531.23}, "mean_energy_eV": {"r²SCAN, whole hole": 538.01, "r²SCAN, half a hole": 538.09, "LAK, whole hole": 538.0}}, {"O": "atom 155", "neighbours_(and_how_many_O_each_metal_has)": "In at 2.08 Å (6 O), In at 2.12 Å (5 O), In at 2.14 Å (5 O)", "initial-state_shift_in_r²SCAN_eV": -0.64, "cross-section_in_Mb_at_every_0.5_eV_from_528_eV": {"r²SCAN, whole hole": "0.00 0.00 0.00 0.01 0.03 0.09 0.22 0.41 0.70 0.99 1.03 0.82 0.58 0.52 0.55 0.58 0.57 0.56 0.54 0.53 0.60 0.66 0.67 0.67 0.65 0.57 0.49 0.43 0.44 0.46 0.40 0.32 0.28 0.28 0.30 0.32 0.34 0.35 0.36 0.36 0.36"}, "peaks_in_eV_(and_Mb)": {"r²SCAN, whole hole": "532.8 (1.05), 535.7 (0.58), 539.6 (0.67)", "r²SCAN, half a hole": "533.0 (1.11), 539.5 (0.86), 542.1 (0.60), 547.0 (0.41)", "LAK, whole hole": "532.8 (1.03), 538.8 (0.65)"}, "edge_eV": {"r²SCAN, whole hole": 531.1, "r²SCAN, half a hole": 531.0, "LAK, whole hole": 531.07}, "mean_energy_eV": {"r²SCAN, whole hole": 538.22, "r²SCAN, half a hole": 538.31, "LAK, whole hole": 538.16}}, {"O": "atom 89", "neighbours_(and_how_many_O_each_metal_has)": "In at 2.11 Å (6 O), In at 2.11 Å (5 O), In at 2.20 Å (6 O)", "initial-state_shift_in_r²SCAN_eV": 0.11, "cross-section_in_Mb_at_every_0.5_eV_from_528_eV": {"r²SCAN, whole hole": "0.00 0.00 0.00 0.00 0.01 0.04 0.10 0.22 0.44 0.77 1.15 1.31 1.10 0.75 0.57 0.56 0.56 0.58 0.62 0.61 0.61 0.58 0.51 0.47 0.47 0.48 0.48 0.48 0.46 0.41 0.32 0.27 0.28 0.27 0.28 0.31 0.33 0.33 0.36 0.38 0.40"}, "peaks_in_eV_(and_Mb)": {"r²SCAN, whole hole": "533.4 (1.31), 537.1 (0.62)", "r²SCAN, half a hole": "533.6 (1.44), 536.6 (0.77)", "LAK, whole hole": "533.4 (1.28), 537.1 (0.58)"}, "edge_eV": {"r²SCAN, whole hole": 531.59, "r²SCAN, half a hole": 531.41, "LAK, whole hole": 531.56}, "mean_energy_eV": {"r²SCAN, whole hole": 538.1, "r²SCAN, half a hole": 538.15, "LAK, whole hole": 538.08}}, {"O": "atom 157", "neighbours_(and_how_many_O_each_metal_has)": "Zn at 1.98 Å (4 O), In at 2.10 Å (6 O), Zn at 2.11 Å (5 O), In at 2.15 Å (7 O)", "initial-state_shift_in_r²SCAN_eV": -0.26, "cross-section_in_Mb_at_every_0.5_eV_from_528_eV": {"r²SCAN, whole hole": "0.00 0.00 0.00 0.00 0.01 0.03 0.08 0.17 0.32 0.53 0.79 1.06 1.10 0.88 0.71 0.58 0.46 0.45 0.60 0.75 0.78 0.74 0.70 0.66 0.64 0.57 0.46 0.40 0.41 0.45 0.47 0.48 0.50 0.48 0.47 0.44 0.39 0.37 0.38 0.41 0.42"}, "peaks_in_eV_(and_Mb)": {"r²SCAN, whole hole": "533.8 (1.13), 537.9 (0.79), 544.0 (0.50)", "r²SCAN, half a hole": "533.9 (1.15), 537.8 (0.88), 543.4 (0.58)", "LAK, whole hole": "533.7 (1.12), 537.8 (0.75), 544.0 (0.49)"}, "edge_eV": {"r²SCAN, whole hole": 531.79, "r²SCAN, half a hole": 531.6, "LAK, whole hole": 531.76}, "mean_energy_eV": {"r²SCAN, whole hole": 538.82, "r²SCAN, half a hole": 538.98, "LAK, whole hole": 538.8}}, {"O": "atom 124", "neighbours_(and_how_many_O_each_metal_has)": "Zn at 1.92 Å (4 O), In at 2.07 Å (6 O), In at 2.09 Å (5 O)", "initial-state_shift_in_r²SCAN_eV": -0.66, "cross-section_in_Mb_at_every_0.5_eV_from_528_eV": {"r²SCAN, whole hole": "0.00 0.00 0.00 0.01 0.03 0.08 0.18 0.34 0.54 0.71 0.76 0.67 0.56 0.51 0.51 0.57 0.68 0.75 0.82 0.94 0.92 0.80 0.70 0.64 0.60 0.54 0.45 0.38 0.36 0.35 0.37 0.39 0.37 0.34 0.33 0.31 0.31 0.32 0.33 0.33 0.33"}, "peaks_in_eV_(and_Mb)": {"r²SCAN, whole hole": "532.9 (0.77), 537.7 (0.96), 543.5 (0.39)", "r²SCAN, half a hole": "532.8 (0.81), 537.7 (1.04)", "LAK, whole hole": "532.9 (0.74), 537.6 (0.93), 543.4 (0.38)"}, "edge_eV": {"r²SCAN, whole hole": 531.24, "r²SCAN, half a hole": 531.1, "LAK, whole hole": 531.21}, "mean_energy_eV": {"r²SCAN, whole hole": 538.41, "r²SCAN, half a hole": 538.58, "LAK, whole hole": 538.4}}, {"O": "atom 109", "neighbours_(and_how_many_O_each_metal_has)": "In at 2.08 Å (5 O), In at 2.15 Å (6 O), In at 2.19 Å (6 O), In at 2.23 Å (6 O)", "initial-state_shift_in_r²SCAN_eV": -0.04, "cross-section_in_Mb_at_every_0.5_eV_from_528_eV": {"r²SCAN, whole hole": "0.00 0.00 0.00 0.00 0.00 0.02 0.05 0.14 0.28 0.51 0.85 1.09 1.11 0.94 0.68 0.56 0.55 0.54 0.58 0.68 0.74 0.71 0.71 0.73 0.68 0.61 0.58 0.55 0.49 0.40 0.32 0.28 0.27 0.27 0.30 0.32 0.32 0.34 0.36 0.34 0.35"}, "peaks_in_eV_(and_Mb)": {"r²SCAN, whole hole": "533.8 (1.13), 538.0 (0.74)", "r²SCAN, half a hole": "534.0 (1.22), 539.3 (0.88)", "LAK, whole hole": "533.8 (1.08), 538.1 (0.71)"}, "edge_eV": {"r²SCAN, whole hole": 531.91, "r²SCAN, half a hole": 531.8, "LAK, whole hole": 531.88}, "mean_energy_eV": {"r²SCAN, whole hole": 538.45, "r²SCAN, half a hole": 538.61, "LAK, whole hole": 538.46}}], "mean_spectrum_of_those_atoms": {"cross-section_in_Mb_at_every_0.5_eV_from_528_eV": {"r²SCAN, whole hole": "0.00 0.00 0.00 0.00 0.01 0.04 0.11 0.24 0.44 0.71 0.96 1.04 0.92 0.74 0.62 0.58 0.59 0.62 0.67 0.72 0.73 0.70 0.65 0.60 0.58 0.54 0.49 0.45 0.42 0.39 0.36 0.34 0.32 0.31 0.32 0.33 0.32 0.32 0.33 0.34 0.35", "r²SCAN, half a hole": "0.00 0.00 0.00 0.02 0.04 0.09 0.16 0.28 0.46 0.71 0.96 1.08 1.01 0.84 0.71 0.67 0.70 0.75 0.80 0.86 0.88 0.84 0.79 0.77 0.74 0.68 0.62 0.58 0.54 0.49 0.44 0.40 0.38 0.38 0.38 0.37 0.36 0.36 0.37 0.39 0.40", "LAK, whole hole": "0.00 0.00 0.00 0.00 0.02 0.05 0.12 0.25 0.45 0.72 0.96 1.03 0.89 0.71 0.60 0.56 0.57 0.60 0.65 0.69 0.70 0.67 0.62 0.57 0.55 0.52 0.47 0.43 0.41 0.39 0.36 0.33 0.32 0.31 0.32 0.33 0.32 0.31 0.32 0.33 0.35"}, "peaks_in_eV_(and_Mb)": {"r²SCAN, whole hole": "533.4 (1.04), 537.9 (0.73)", "r²SCAN, half a hole": "533.5 (1.08), 537.8 (0.88)", "LAK, whole hole": "533.4 (1.03), 537.9 (0.70)"}, "edge_eV": {"r²SCAN, whole hole": 531.54, "r²SCAN, half a hole": 531.39, "LAK, whole hole": 531.51}, "mean_energy_eV": {"r²SCAN, whole hole": 538.28, "r²SCAN, half a hole": 538.41, "LAK, whole hole": 538.26}}, "run_times": ["r²SCAN ground state, with core levels and field gradients, in VASP (168 atoms): 707 s on 16 vCPUs (AMD EPYC).", "r²SCAN single point with a core hole, and its absorption at that density, in VASP, 8 runs (168 atoms): 1,735 to 2,835 s each on 16 vCPUs (AMD EPYC, Intel Xeon).", "r²SCAN single point with half a core hole, and its absorption at that density, in VASP, 8 runs (168 atoms): 1,798 to 2,183 s each on 16 vCPUs (AMD EPYC, Intel Xeon).", "LAK single point with a core hole, and its absorption at that density, in VASP, 8 runs (168 atoms): 1,332 to 2,865 s each on 16 vCPUs (AMD EPYC, Intel Xeon).", "LAK ground state, with core levels and field gradients, in VASP (168 atoms): 789 s on 16 vCPUs (Intel Xeon)."]}